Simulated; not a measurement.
{"formula": "HfSiO4", "space_group": "I4_1/amd", "property": "a dopant's or impurity's charge states, levels and formation energy", "of": {"defect": "W on Si's site"}, "series": ["Guests on Si's site in HfSiO4 (I4_1/amd)", "W on Si's site in different crystals"], "results": {"r²SCAN": {"method": {"name": "r²SCAN supercell at one k-point, searched from several starting structures in PBEsol, corrected for its size, and set against HSE06's band edges, with the energies of the states that are stable or nearly so from a larger supercell of 252 atoms", "program": "VASP 6.6.1 for the supercells and the alignment of the band edges, and our DFT code for the host's permittivities, gap in HSE06 and competing phases, with our own scripts for the search, the relaxations and the size correction", "known_error": "As it's run here, against 33 measured levels of 4d and 5d metals on a site (21 in Si or Ge), this method was 0.18 eV off on average, or 14% of the gap (35% at worst), and mostly too high, where guessing mid-gap is 26% off. Any that it didn't find in the gap (5) count as at its edge. That passed our mark. The tests of the method as it's run here weren't blind: the calculation, and our rules for which values count, were refined after results on those cases had been seen, though nothing was fitted to them. Formation energies were checked only for 8 interstitial 3d metals in Si, and were 0.43 eV (16%) from measured ones on average, and mostly too low.", "formation_energies": "They are VASP's, all lowered by 0.28 eV, which is our DFT code's difference from it on single points at a charge of +1, each with its own elements. That is because VASP's PAW files here are lighter. At a charge of −4 the shifted energy still lies about 0.26 eV below our DFT code's."}, "values": {"host_band_gap_in_HSE06_eV": 7.25, "stable_charges": [2, 1, 0, -1, -3, -4], "further_charges_may_be_stable": true, "transition_levels": [{"charges": "+2/+1", "above_valence_band_eV": 3.38, "below_conduction_band_eV": 3.86}, {"charges": "+1/0", "above_valence_band_eV": 4.35, "below_conduction_band_eV": 2.9}, {"charges": "0/-1", "above_valence_band_eV": 5.53, "below_conduction_band_eV": 1.71}, {"charges": "-1/-3", "above_valence_band_eV": 6.06, "below_conduction_band_eV": 1.19}, {"charges": "-3/-4", "above_valence_band_eV": 6.17, "below_conduction_band_eV": 1.08}], "formation_energy_with_fermi_level_at_valence_band_top_eV": {"+2": -4.45, "+1": -1.07, "0": 3.28, "-1": 8.81, "-2": 15.1, "-3": 20.93, "-4": 27.1}, "formation_energy_with_fermi_level_in_mid_gap_eV": 2.56, "growth_for_these_energies": {"favours_the_defect": "most", "chemical_potentials_from_elements_at_0_K_eV": {"W": -0.04, "Si": -3.03}, "in_equilibrium_with": ["solid WO₂ from the Materials Project", "solid HfO₂ from the Materials Project"]}, "unpaired_electrons": {"+2": 0, "+1": 1, "0": 2, "-1": 3, "-3": 1, "-4": 0}, "capture_of_a_carrier": {"charge_before": 2, "captures": "electron", "zero_phonon_line_eV": 3.86, "relaxation_energy_eV": 1.28, "mean_phonon_energy_meV": 84, "huang_rhys_factor": 15.2, "classical_barrier_to_nonradiative_capture_eV": 1.31, "emission_peak_if_radiative_eV": 2.59, "emission_width_at_300_K_eV": 0.8}}, "bader_charges": {"method": "Bader's partition of r²SCAN's density in our DFT code, on VASP's structures and spins, in units of e. They are usually much smaller than formal charges.", "by_the_cell's_charge": {"+2": {"guest": 3.0, "atom_that_it_replaces": 3.32, "nearest_neighbours": [{"element": "O", "count": 4, "mean_charge": -1.11, "in_the_perfect_crystal": -1.53}]}, "+1": {"guest": 2.64, "atom_that_it_replaces": 3.32, "nearest_neighbours": [{"element": "O", "count": 4, "mean_charge": -1.18, "in_the_perfect_crystal": -1.53}]}, "0": {"guest": 2.29, "atom_that_it_replaces": 3.32, "nearest_neighbours": [{"element": "O", "count": 4, "mean_charge": -1.23, "in_the_perfect_crystal": -1.53}]}, "−1": {"guest": 1.88, "atom_that_it_replaces": 3.32, "nearest_neighbours": [{"element": "O", "count": 4, "mean_charge": -1.27, "in_the_perfect_crystal": -1.53}]}, "−3": {"guest": 1.55, "atom_that_it_replaces": 3.32, "nearest_neighbours": [{"element": "O", "count": 4, "mean_charge": -1.26, "in_the_perfect_crystal": -1.53}]}, "−4": {"guest": 1.26, "atom_that_it_replaces": 3.32, "nearest_neighbours": [{"element": "O", "count": 4, "mean_charge": -1.27, "in_the_perfect_crystal": -1.53}]}}}, "second_code": {"method": "Our DFT code repeated the stable states in r²SCAN as single points on VASP's structures and spins, with its own PAW files and its own energies of the elements. It then searched each for a lower electronic state, with the spin free and the atoms held. The structures, the band edges, any change in a larger supercell and any hydrogen-like estimate are taken from the first calculation, so those aren't checked.", "levels_above_valence_band": {"(+2/+1)": {"VASP_eV": 3.38, "dft_eV": 3.5, "difference_as_percent_of_the_gap": 1.6}, "(+1/0)": {"VASP_eV": 4.35, "dft_eV": 4.49, "difference_as_percent_of_the_gap": 1.9}, "(0/−1)": {"VASP_eV": 5.53, "dft_eV": 5.63, "difference_as_percent_of_the_gap": 1.4}, "(−1/−3)": {"VASP_eV": 6.06, "dft_eV": 6.06, "difference_as_percent_of_the_gap": 0.0}, "(−3/−4)": {"VASP_eV": 6.17, "dft_eV": 6.18, "difference_as_percent_of_the_gap": 0.2}}, "formation_energy_from_the_elements_in_mid_gap": {"VASP_eV": 5.83, "dft_eV": 5.55, "difference_as_percent": -4.8}, "search_by_charge": {"+2": "It found no state more than 0.05 eV lower.", "+1": "It found no state more than 0.05 eV lower.", "0": "It found no state more than 0.05 eV lower.", "−1": "It found no state more than 0.05 eV lower.", "−3": "It found no state more than 0.05 eV lower.", "−4": "It found no state more than 0.05 eV lower."}}, "g0w0": {"method": "Our DFT code ran G₀W₀ from r²SCAN, without spin–orbit coupling, on the host's own cell, with a k-mesh of 3×3×3, and on the defect's closed shells, with the supercell's 96 sites and one k-point. A closed shell's quasiparticle gives the level with the atoms held, and our own code corrects that for the cell's size, taking its charge as a point. VASP's energy of the relaxation that follows is added where an electron leaves, and subtracted where one arrives. A level that takes several electrons at once is the mean of its steps. These levels weren't converged in the cell's size or checked against measurements, and a d or f level can depend strongly on the functional from which G₀W₀ starts.", "host's_gap_eV": 8.12, "levels": {"(+2/+1)": {"r²SCAN's_level_as_percent_of_HSE06's_gap": 47, "G₀W₀'s_level_above_its_valence_band_eV": 3.73, "as_percent_of_its_gap": 46, "steps": [{"from_charge": 2, "to_charge": 1, "G₀W₀'s_level_with_the_atoms_held_eV": 4.95, "r²SCAN's_relaxation_energy_eV": 1.28, "change_in_a_larger_supercell_eV": 0.05}]}, "(−3/−4)": {"r²SCAN's_level_as_percent_of_HSE06's_gap": 85, "G₀W₀'s_level_above_its_valence_band_eV": 6.69, "as_percent_of_its_gap": 82, "steps": [{"from_charge": -4, "to_charge": -3, "G₀W₀'s_level_with_the_atoms_held_eV": 5.75, "r²SCAN's_relaxation_energy_eV": 0.85, "change_in_a_larger_supercell_eV": 0.08}]}}}}, "HSE06": {"method": {"name": "HSE06 supercell at one k-point, with the atoms relaxed from where r²SCAN left them after a search in PBEsol, and also from where the other hybrid did, and corrected for its size, with r²SCAN's changes of energy in a larger supercell of 252 atoms", "program": "Our DFT code, after the semilocal runs in VASP 6.6.1, with our own scripts for the search, the relaxations and the size correction", "known_error": "As it's run here, against 33 measured levels of 4d and 5d metals on a site (21 in Si or Ge), this method was 0.12 eV off on average, or 10% of the gap (32% at worst), and mostly too high, where guessing mid-gap is 26% off. Any that it didn't find in the gap (6) count as at its edge. That passed our mark. The tests of the method as it's run here weren't blind: the calculation, and our rules for which values count, were refined after results on those cases had been seen, though nothing was fitted to them."}, "values": {"host_band_gap_eV": 7.25, "stable_charges": [2, 1, 0, -1, -4], "further_charges_may_be_stable": true, "transition_levels": [{"charges": "+2/+1", "above_valence_band_eV": 3.42, "below_conduction_band_eV": 3.82}, {"charges": "+1/0", "above_valence_band_eV": 4.41, "below_conduction_band_eV": 2.83}, {"charges": "0/-1", "above_valence_band_eV": 5.55, "below_conduction_band_eV": 1.69}, {"charges": "-1/-4", "above_valence_band_eV": 6.19, "below_conduction_band_eV": 1.06}], "capture_of_a_carrier": {"charge_before": 2, "captures": "electron", "zero_phonon_line_eV": 3.82, "relaxation_energy_eV": 1.36, "mean_phonon_energy_meV": 89, "huang_rhys_factor": 15.3, "classical_barrier_to_nonradiative_capture_eV": 1.12, "emission_peak_if_radiative_eV": 2.46, "emission_width_at_300_K_eV": 0.85}}}, "DD-RSH-CAM": {"method": {"name": "DD-RSH-CAM supercell at one k-point, with the atoms relaxed from where r²SCAN left them after a search in PBEsol, and also from where the other hybrid did, and corrected for its size, with r²SCAN's changes of energy in a larger supercell of 252 atoms", "program": "Our DFT code, after the semilocal runs in VASP 6.6.1, with our own scripts for the search, the relaxations and the size correction", "known_error": "As it's run here, against 31 measured levels of 4d and 5d metals on a site (21 in Si or Ge), this method was 0.17 eV off on average, or 13% of the gap (32% at worst), and mostly too high, where guessing mid-gap is 25% off. Any that it didn't find in the gap (6) count as at its edge. That passed our mark. It gave no value for 2 more. The tests of the method as it's run here weren't blind: the calculation, and our rules for which values count, were refined after results on those cases had been seen, though nothing was fitted to them."}, "values": {"host_band_gap_eV": 8.89, "stable_charges": [2, 1, 0, -1, -4], "further_charges_may_be_stable": true, "transition_levels": [{"charges": "+2/+1", "above_valence_band_eV": 4.29, "below_conduction_band_eV": 4.6}, {"charges": "+1/0", "above_valence_band_eV": 5.23, "below_conduction_band_eV": 3.66}, {"charges": "0/-1", "above_valence_band_eV": 6.51, "below_conduction_band_eV": 2.39}, {"charges": "-1/-4", "above_valence_band_eV": 7.49, "below_conduction_band_eV": 1.4}], "capture_of_a_carrier": {"charge_before": 2, "captures": "electron", "zero_phonon_line_eV": 4.6, "relaxation_energy_eV": 1.44, "mean_phonon_energy_meV": 96, "huang_rhys_factor": 15.0, "classical_barrier_to_nonradiative_capture_eV": 1.74, "emission_peak_if_radiative_eV": 3.16, "emission_width_at_300_K_eV": 0.9}}}}, "agreement": "The functionals r²SCAN, HSE06 and DD-RSH-CAM agree that this defect can turn positive (a donor level) or negative (an acceptor level), but not on its charges: in r²SCAN it is stable at a charge of +2, +1, 0, −1, −3 and −4; in HSE06 and DD-RSH-CAM at +2, +1, 0, −1 and −4. A level counts here however deep it is, and needn't dope the crystal. Further charges may be stable in each. Of the levels that can be compared, (0/−1) differs most: r²SCAN, HSE06 and DD-RSH-CAM put it 76%, 77% and 73% of the way up their gaps, and differ by 4% of the gap. These results aren't independent: the hybrids start from r²SCAN's structures and spins, or from each other's, and try no other charge, and r²SCAN takes HSE06's band edges.", "formation_energy_from_the_elements_in_mid_gap": {"about": "The guest comes from its element at 0 K, and any atom that it replaces returns to its own, so no compound limits their chemical potentials. The Fermi level is in the middle of HSE06's gap, and each method has its own lowest charge there. The elements have r²SCAN's structures and magnetic orders in each method, but for weak moments and moves worth under 0.05 eV, and any change that r²SCAN found in a larger supercell is added in each. Unless it's noted otherwise, the r²SCAN and rev-vdW-DF2 values are VASP's, shifted by our DFT code's difference from it on single points in r²SCAN. The HSE06 value comes from the same code and supercells as its levels, with no dispersion forces. The rev-vdW-DF2 value comes from single points in VASP on r²SCAN's structures and spins, at each charge within 0.5 eV of the lowest in r²SCAN. HSE06's and rev-vdW-DF2's formation energies haven't been checked against measurements. HSE06's value rests on elemental W, and a hybrid is poorly suited to a metal with partly filled d bands. The shift of VASP's values is 0.28 eV downwards.", "r²SCAN": {"program": "VASP, shifted towards our DFT code", "charge": 1, "energy_eV": 5.55}, "HSE06": {"program": "our DFT code", "charge": 1, "energy_eV": 5.71, "by_charge_with_fermi_level_at_valence_band_top_eV": {"+2": -1.33, "+1": 2.09, "0": 6.5, "−1": 12.05, "−4": 30.61}}, "rev-vdW-DF2": {"program": "VASP, shifted towards our DFT code", "charge": 1, "energy_eV": 5.63}, "agreement": {"on_the_sign": "they agree", "spread_eV": 0.16, "spread_as_percent_of_the_mean_size": 3}}, "explaining_quantities": {"about": "These are for the first supercell, and the charges that came out stable, except those whose energy is only an estimate. Each functional relaxes from the last one's structure, and stops once it's predicted to gain under 8 meV more (16 in r²SCAN, after its first step), so distances may be a few hundredths of an Å off its own minimum, or still the last one's. One k-point can split bonds that should be equal, by as much as 6% for a soft centre in a narrow gap, and so a splitting of that size doesn't show a real distortion. A guest's move off its site may be false too. Orbitals are Kohn–Sham ones at the supercell's one k-point, which misses the band edges, and count from that functional's own valence-band top with no correction for the cell's charge, so they aren't transition levels. The nearest atoms needn't all be bonded.", "host_band_edges_on_r²SCAN's_structure_with_the_mean_potentials_aligned": {"r²SCAN": {"valence_band_top_eV": 0.0, "conduction_band_bottom_eV": 5.95}, "HSE06": {"valence_band_top_eV": -0.82, "conduction_band_bottom_eV": 6.43}}, "host_static_permittivity_in_r²SCAN_principal_values": [11.6, 11.6, 11.6], "r²SCAN": {"moments_and_shares": "within VASP's atomic spheres", "nearest_atoms_of_the_replaced_atom_Å": {"O": [1.63, 1.63, 1.63, 1.63]}, "by_charge": {"+2": {"nearest_atoms_Å": {"O": [1.76, 1.76, 1.76, 1.76]}, "guest_off_its_site_Å": 0.0, "largest_move_of_a_host_atom_Å": 0.15, "the_cell's_moment_μB": 0, "highest_filled_orbital": {"eV": -0.07, "percent_on_the_guest": 0}, "lowest_empty_orbital": {"eV": 3.3, "percent_on_the_guest": 66}}, "+1": {"nearest_atoms_Å": {"O": [1.81, 1.81, 1.81, 1.81]}, "guest_off_its_site_Å": 0.0, "largest_move_of_a_host_atom_Å": 0.26, "the_cell's_moment_μB": 1, "moment_on_the_guest_μB": 0.74, "highest_filled_orbital": {"eV": 2.55, "percent_on_the_guest": 68}, "lowest_empty_orbital": {"eV": 3.96, "percent_on_the_guest": 68}}, "0": {"nearest_atoms_Å": {"O": [1.85, 1.85, 1.88, 1.88]}, "guest_off_its_site_Å": 0.04, "largest_move_of_a_host_atom_Å": 0.28, "the_cell's_moment_μB": 2, "moment_on_the_guest_μB": 1.51, "highest_filled_orbital": {"eV": 3.36, "percent_on_the_guest": 71}, "lowest_empty_orbital": {"eV": 4.83, "percent_on_the_guest": 70}}, "-1": {"nearest_atoms_Å": {"O": [1.92, 1.92, 1.92, 1.92]}, "guest_off_its_site_Å": 0.0, "largest_move_of_a_host_atom_Å": 0.36, "the_cell's_moment_μB": 3, "moment_on_the_guest_μB": 2.23, "highest_filled_orbital": {"eV": 4.46, "percent_on_the_guest": 74}, "lowest_empty_orbital": {"eV": 5.79, "percent_on_the_guest": 44}}, "-3": {"nearest_atoms_Å": {"O": [1.84, 1.9, 1.95, 2.09]}, "guest_off_its_site_Å": 0.38, "largest_move_of_a_host_atom_Å": 1.24, "the_cell's_moment_μB": 1, "moment_on_the_guest_μB": 0.66, "highest_filled_orbital": {"eV": 3.56, "percent_on_the_guest": 64}, "lowest_empty_orbital": {"eV": 4.82, "percent_on_the_guest": 56}}, "-4": {"nearest_atoms_Å": {"O": [1.88, 1.96, 1.97, 2.11]}, "guest_off_its_site_Å": 0.46, "largest_move_of_a_host_atom_Å": 1.46, "the_cell's_moment_μB": 0, "highest_filled_orbital": {"eV": 3.99, "percent_on_the_guest": 60}, "lowest_empty_orbital": {"eV": 5.4, "percent_on_the_guest": 51}}}}, "HSE06": {"moments_and_shares": "Hirshfeld's and Voronoi's, in our DFT code", "nearest_atoms_of_the_replaced_atom_Å": {"O": [1.62, 1.62, 1.62, 1.62]}, "by_charge": {"+2": {"nearest_atoms_Å": {"O": [1.74, 1.74, 1.74, 1.74]}, "guest_off_its_site_Å": 0.0, "largest_move_of_a_host_atom_Å": 0.15, "the_cell's_moment_μB": 0, "highest_filled_orbital": {"eV": -0.06, "percent_on_the_guest": 0}, "lowest_empty_orbital": {"eV": 4.75, "percent_on_the_guest": 51}}, "+1": {"nearest_atoms_Å": {"O": [1.8, 1.8, 1.8, 1.8]}, "guest_off_its_site_Å": 0.0, "largest_move_of_a_host_atom_Å": 0.25, "the_cell's_moment_μB": 1, "moment_on_the_guest_μB": 0.71, "highest_filled_orbital": {"eV": 2.84, "percent_on_the_guest": 55}, "lowest_empty_orbital": {"eV": 5.42, "percent_on_the_guest": 51}}, "0": {"nearest_atoms_Å": {"O": [1.83, 1.83, 1.87, 1.87]}, "guest_off_its_site_Å": 0.05, "largest_move_of_a_host_atom_Å": 0.27, "the_cell's_moment_μB": 2, "moment_on_the_guest_μB": 1.42, "highest_filled_orbital": {"eV": 3.77, "percent_on_the_guest": 57}, "lowest_empty_orbital": {"eV": 6.31, "percent_on_the_guest": 52}}, "-1": {"nearest_atoms_Å": {"O": [1.91, 1.91, 1.91, 1.91]}, "guest_off_its_site_Å": 0.0, "largest_move_of_a_host_atom_Å": 0.36, "the_cell's_moment_μB": 3, "moment_on_the_guest_μB": 2.17, "highest_filled_orbital": {"eV": 4.73, "percent_on_the_guest": 60}, "lowest_empty_orbital": {"eV": 7.07, "percent_on_the_guest": 24}}, "-4": {"nearest_atoms_Å": {"O": [1.88, 1.95, 1.96, 2.1]}, "guest_off_its_site_Å": 0.46, "largest_move_of_a_host_atom_Å": 1.47, "the_cell's_moment_μB": 0, "highest_filled_orbital": {"eV": 4.43, "percent_on_the_guest": 47}, "lowest_empty_orbital": {"eV": 6.74, "percent_on_the_guest": 33}}}}, "DD-RSH-CAM": {"moments_and_shares": "Hirshfeld's and Voronoi's, in our DFT code", "nearest_atoms_of_the_replaced_atom_Å": {"O": [1.61, 1.61, 1.61, 1.61]}, "by_charge": {"+2": {"nearest_atoms_Å": {"O": [1.73, 1.73, 1.73, 1.73]}, "guest_off_its_site_Å": 0.0, "largest_move_of_a_host_atom_Å": 0.15, "the_cell's_moment_μB": 0, "highest_filled_orbital": {"eV": -0.06, "percent_on_the_guest": 0}, "lowest_empty_orbital": {"eV": 6.37, "percent_on_the_guest": 52}}, "+1": {"nearest_atoms_Å": {"O": [1.79, 1.79, 1.79, 1.79]}, "guest_off_its_site_Å": 0.0, "largest_move_of_a_host_atom_Å": 0.24, "the_cell's_moment_μB": 1, "moment_on_the_guest_μB": 0.72, "highest_filled_orbital": {"eV": 2.98, "percent_on_the_guest": 56}, "lowest_empty_orbital": {"eV": 6.99, "percent_on_the_guest": 51}}, "0": {"nearest_atoms_Å": {"O": [1.83, 1.83, 1.87, 1.87]}, "guest_off_its_site_Å": 0.04, "largest_move_of_a_host_atom_Å": 0.27, "the_cell's_moment_μB": 2, "moment_on_the_guest_μB": 1.46, "highest_filled_orbital": {"eV": 3.79, "percent_on_the_guest": 58}, "lowest_empty_orbital": {"eV": 7.87, "percent_on_the_guest": 53}}, "-1": {"nearest_atoms_Å": {"O": [1.92, 1.92, 1.92, 1.92]}, "guest_off_its_site_Å": 0.0, "largest_move_of_a_host_atom_Å": 0.37, "the_cell's_moment_μB": 3, "moment_on_the_guest_μB": 2.24, "highest_filled_orbital": {"eV": 4.99, "percent_on_the_guest": 61}, "lowest_empty_orbital": {"eV": 8.75, "percent_on_the_guest": 13}}, "-4": {"nearest_atoms_Å": {"O": [1.87, 1.96, 1.97, 2.11]}, "guest_off_its_site_Å": 0.45, "largest_move_of_a_host_atom_Å": 1.43, "the_cell's_moment_μB": 0, "highest_filled_orbital": {"eV": 4.92, "percent_on_the_guest": 49}, "lowest_empty_orbital": {"eV": 8.4, "percent_on_the_guest": 32}}}}}, "structure": {"host": {"relaxed_in": "r²SCAN", "relaxed_by": "our DFT code", "origin_choice": 2, "cell": {"a": 6.581, "c": 5.971}, "sites": [["Hf", "4a", 0, 0.75, 0.125], ["Si", "4b", 0, 0.25, 0.375], ["O", "16h", 0, 0.0654, 0.1948]], "starting_structure": "a measured one from the Crystallography Open Database"}, "defect_in_r²SCAN": {"supercell_vectors_Å": [[6.581, -6.581, 5.971], [6.581, 6.581, 5.971], [-6.581, -6.581, 5.971]], "the_16_nearest_atoms_from_the_guest_by_charge_Å": {"+2": [["O", 0.0, 1.33, -1.14], ["O", 0.0, -1.33, -1.15], ["O", -1.33, 0.0, 1.15], ["O", 1.33, -0.01, 1.15], ["Hf", 0.0, 0.0, 3.14], ["Hf", 0.0, 0.0, -3.13], ["O", 0.0, 2.02, 2.52], ["O", -2.02, 0.0, -2.53], ["O", 2.02, 0.0, -2.53], ["O", 0.0, -2.02, 2.53], ["O", 1.21, -3.28, 0.41], ["O", -3.28, 1.21, -0.4], ["O", -3.28, -1.21, -0.41], ["O", -1.21, -3.28, 0.41], ["O", 3.28, 1.21, -0.4], ["O", -1.21, 3.28, 0.41]], "+1": [["O", -0.18, -1.3, -1.25], ["O", -1.3, -0.19, 1.25], ["O", 0.19, 1.3, -1.25], ["O", 1.3, 0.19, 1.25], ["Hf", 0.0, 0.0, 3.1], ["Hf", 0.0, 0.0, -3.11], ["O", -0.05, 2.06, 2.57], ["O", 0.05, -2.06, 2.57], ["O", -2.06, 0.05, -2.57], ["O", 2.06, -0.05, -2.57], ["O", 3.25, -1.2, -0.39], ["O", -1.2, 3.25, 0.39], ["O", -3.25, 1.2, -0.39], ["O", 1.2, -3.25, 0.39], ["O", 3.28, 1.22, -0.42], ["O", 1.22, 3.28, 0.42]], "0": [["O", -0.01, 1.32, -1.29], ["O", 0.01, -1.32, -1.29], ["O", -1.27, -0.01, 1.39], ["O", 1.27, 0.0, 1.39], ["Hf", 0.0, 0.0, -3.07], ["Hf", 0.0, 0.0, 3.12], ["O", -2.07, 0.0, -2.55], ["O", 2.07, 0.0, -2.55], ["O", 0.0, 2.09, 2.64], ["O", 0.0, -2.09, 2.64], ["O", -3.24, 1.21, -0.36], ["O", 3.24, -1.21, -0.36], ["O", 3.25, 1.21, -0.36], ["O", -3.25, -1.21, -0.36], ["O", 1.21, 3.26, 0.45], ["O", -1.21, -3.26, 0.45]], "-1": [["O", 1.27, 0.0, 1.44], ["O", -1.27, 0.0, 1.44], ["O", 0.0, -1.27, -1.44], ["O", 0.0, 1.27, -1.44], ["Hf", 0.0, 0.0, 3.1], ["Hf", 0.0, 0.0, -3.1], ["O", 0.0, -2.1, 2.63], ["O", -2.1, 0.0, -2.63], ["O", 0.0, 2.1, 2.62], ["O", 2.1, 0.0, -2.63], ["O", -1.21, -3.24, 0.4], ["O", 3.24, -1.21, -0.4], ["O", -3.24, 1.21, -0.4], ["O", 3.24, 1.21, -0.4], ["O", 1.21, 3.24, 0.4], ["O", 1.21, -3.24, 0.4]], "-3": [["O", 1.55, -0.98, 0.19], ["O", -1.6, -0.26, 0.98], ["O", -0.12, 1.17, -1.56], ["O", -0.43, -1.36, -1.53], ["Si", -0.11, 2.23, 0.87], ["Hf", -0.34, -0.03, 2.82], ["O", -0.19, -2.13, 2.28], ["Hf", 2.99, -0.06, 1.21], ["O", -0.33, 2.05, 2.48], ["Hf", -0.24, -0.11, -3.24], ["O", -1.4, 3.0, 0.09], ["O", 3.05, 1.13, -0.71], ["O", 1.02, 3.19, 0.12], ["O", 1.89, -0.19, -2.82], ["O", 1.81, -0.1, 3.09], ["Si", -0.24, -3.37, 1.21]], "-4": [["O", 1.51, -1.12, 0.08], ["O", -1.69, -0.25, 0.95], ["O", -0.2, 1.2, -1.55], ["O", -0.51, -1.33, -1.56], ["Si", -0.14, 2.21, 0.84], ["Hf", -0.46, 0.02, 2.76], ["Hf", 2.74, 0.0, 1.17], ["O", -0.27, -2.1, 2.24], ["Hf", -0.33, -0.07, -3.24], ["O", -0.4, 2.11, 2.45], ["O", 2.98, 1.19, -0.76], ["O", -1.48, 2.99, 0.07], ["O", 1.8, -0.14, -2.85], ["O", 0.92, 3.26, 0.09], ["O", 1.7, -0.05, 3.1], ["Si", -0.36, -3.34, 1.19]]}}}, "notes": {"on all the methods": ["Charges from +2 to −4 were calculated, in a supercell of 96 atoms whose images lie 11.1 Å apart. There, at one mean-value k-point, away from Γ, VASP relaxed 94 defect structures with PBEsol, and then, with r²SCAN, the best at each charge that the defect held. A relaxation stops, often at its first step in the second functional, once it is predicted to gain under 4 meV more in the first or 8 meV in the second (16 after its first step), and that gain is counted. One that runs out of steps may have up to 50 meV left. The size correction (after Kumagai and Oba) uses a static permittivity of 11.6. Of the structures in PBEsol, 52 began from random distortions, at charges of +2, +1, 0, −1, −2, −3 and −4. Where PBEsol left other forms near the best there, the lowest few were relaxed in r²SCAN too. Last, eight in PBEsol began from the best structure of a nearby charge. That stage found no clearly lower state that is counted.", "Only the nearest neighbours are listed, so longer bonds may be left out.", "Every value leaves out spin–orbit coupling, which in r²SCAN hardly changes the host's gap. It is strong in the 5d shell of W, so any level or spin that involves that shell is less sure.", "The host was relaxed with its symmetry kept. On a coarser k-mesh that both codes took, VASP's gap with the supercell's PAW files differs from our DFT code's in HSE06 by −0.108 eV (−1.5%), and in DD-RSH-CAM by −0.195 eV (−2.2%). The conduction-band bottom is set by our DFT code's gap, so depths below it from VASP's cells would change by as much against VASP's own.", "DD-RSH-CAM's share of exact exchange comes from the electronic permittivity in r²SCAN, and wasn't made self-consistent. Fitted to the screening in the random-phase approximation on r²SCAN's bands, its inverse range is 1.49 Å⁻¹.", "The search can still miss a lower structure. In 91 settled defects of a random sample, twelve further random starting structures at each charge that they held lowered the least energy at some Fermi level by over 0.1 eV in 11, in r²SCAN's first supercell. The median of those falls was 0.4 eV (17% of the gap), and the largest 1.9 eV. Counting unstable charges too, 27 of 424 states fell by over 0.1 eV. This record's values include no such further random structures.", "To scale any error here, 0.1 eV is 1.4% of this crystal's gap in HSE06. The tests and other runs of ours that the methods' notes cite mostly used earlier builds of the programs."], "on r²SCAN": ["Aligned by the mean electrostatic potential, HSE06's valence-band top lies 0.82 eV below r²SCAN's, and its conduction-band bottom 0.48 eV above r²SCAN's, whose gap is 5.95 eV with the supercell's settings. Unless it is said below, a deep level stays put while those edges move, so its depth changes by that edge's shift.", "With r²SCAN, VASP also relaxed the states that are stable or nearly so in a larger supercell, of 252 atoms whose images lie 14.5 Å apart, and corrected them likewise. That changed their energies by −0.11 eV at +2, −0.06 eV at +1, −0.05 eV at 0, −0.06 eV at −1, −0.02 eV at −2, +0.07 eV at −3 and +0.16 eV at −4. The results include those changes, while the structures and the relaxation that follows a capture are the first cell's. Any other charge takes the change of the nearest one that was repeated. Counting from the valence-band top, the first cell alone gave (+2/+1) at 3.33 eV; (+1/0) at 4.34 eV; (0/−1) at 5.54 eV; (−1/−3) at 6.00 eV; (−3/−4) at 6.09 eV.", "The level (−1/−3) takes more than one electron at once (negative U), and there the charge −2 lies 0.23 eV higher.", "At a charge of +2, it has 4 O at 1.76 Å, where Si had 4 O at 1.62 Å. At a charge of +1, with one unpaired electron and 82% of the atoms' spin on one W, it has 4 O at 1.81 Å, where Si had 4 O at 1.62 Å. At a charge of 0, with two unpaired electrons and 83% of the atoms' spin on one W, it has 4 O at 1.85 to 1.88 Å, where Si had 4 O at 1.62 Å. At a charge of −1, with three unpaired electrons and 85% of the atoms' spin on one W, it has 4 O at 1.92 Å, where Si had 4 O at 1.62 Å. At a charge of −3, with one unpaired electron and 72% of the atoms' spin on one W, it has 4 O at 1.84 to 2.09 Å, where Si had 4 O at 1.62 Å, and lies 0.4 Å off the site, and one O atom has moved 1.2 Å off its site.", "At a charge of +2 the defect can capture an electron from the conduction-band bottom, which frees 3.86 eV. The atoms then move, by 2.4 amu^½ Å in mass-weighted distance, and give 1.28 eV to phonons, so the emission peaks at 2.59 eV. Of that relaxation, 0.35 eV is the correction for the cell's size, mostly for the ions' polarisation beyond it. The motion and its forces are only those within the cell. By the forces that set off that motion, the phonons' mean energy is 84 meV, and so the Huang–Rhys factor is 15. That makes the band 0.77 eV wide at half its height in the cold, and 0.80 eV at 300 K. The two states' parabolas cross 1.3 eV up, which is the classical barrier to capture without light. Any error in HSE06's gap passes into these energies. Stiff modes rule the phonons' mean energy, so the Huang–Rhys factor is a lower bound. This isn't the light of a transition within W's own d or f shells, which wasn't calculated. The electron is taken from its band's edge, though by this method it first traps itself in this crystal, by 0.55 eV, which would lower the zero-phonon line by as much. In our tests of an earlier version of this method in GaN, emission peaks were 0.15 to 0.9 eV too low, or 4 to 26% of its gap.", "Where W has a partly filled d or f shell, its levels are less sure, since r²SCAN misplaces such a shell. The search stops at a charge of −4, though the defect may have room for more electrons. So a level may be missing, and the formation energy too high where the Fermi level is high.", "O₂ is taken as no richer than at 1000 K and 1 bar, and all else is at 0 K. With the Fermi level less than 2.23 eV above the valence-band top, or less than 0.47 eV below the conduction-band bottom, its energy is below zero, so it would form until it had pushed the Fermi level back.", "The size correction reaches 2.0 eV in the first supercell, so the energy at a charge of −4 is less sure. Its structure at a charge of −4 isn't described here, and may differ by bonds that are broken or made. HSE06 often makes so wide a gap too narrow, by a few tenths of an eV or, in the widest, by over 2 eV, so levels may lie further from one edge or both than is given, and one just inside the true gap may be missed. The edges' error also passes into the formation energies of charged states, and of those with a shallow or localised carrier.", "The chemical potentials rest on energies at 0 K in r²SCAN, by our DFT code, of the elements, the host and any competing phases, each relaxed within its symmetry and searched for lower magnetic states in small cells. Those phases were picked from lists of known and predicted crystals by earlier calculations and learned potentials' estimates, so one may have been missed. Unmeasured cells that seem to be only the host with a little of the guest weren't counted.", "The formation energy depends only on the difference between the two chemical potentials, and other pairs may give the same."], "on HSE06": ["Our DFT code then relaxed the perfect cell and nine of the defect's structures in HSE06, on the same lattice. The perfect cell's atoms moved by up to 0.01 Å, which gained 0.07 eV, and the defect's structures were given the same moves beforehand. The valence-band top and the gap of 7.24 eV are HSE06's by our DFT code for the crystal's own cell, whose atoms were relaxed likewise, but on a k-mesh and with its symmetry kept. That hardly changed the gap.", "At each structure's end our DFT code searched for a lower electronic state, with the net spin free. The atoms were held in that search, so it can miss a state that is lower only once they have moved. For the states that count it found none more than 0.03 eV lower.", "At a charge of −2 the defect was also relaxed from the structure and spin that it has in DD-RSH-CAM, which gave the state that counts, whose gain on relaxing is from there.", "With r²SCAN, VASP also relaxed the states that are stable or nearly so in a larger supercell, of 252 atoms whose images lie 14.5 Å apart, and corrected them likewise. That changed their energies by −0.11 eV at +2, −0.06 eV at +1, −0.05 eV at 0, −0.06 eV at −1, −0.02 eV at −2, +0.07 eV at −3 and +0.16 eV at −4. HSE06 wasn't run in that cell, and its energies at those charges are given the same changes. Any other charge takes the change of the nearest one that was repeated.", "As the Fermi level rises through the gap, the defect's charge goes from +2 to +1, then 0, then −1, then −4. (+2/+1) lies 3.42 eV above the valence-band top and 3.82 eV below the conduction-band bottom. (+1/0) lies 4.41 eV above the valence-band top and 2.83 eV below the conduction-band bottom. (0/−1) lies 5.55 eV above the valence-band top and 1.69 eV below the conduction-band bottom. (−1/−4) lies 6.19 eV above the valence-band top and 1.06 eV below the conduction-band bottom. It takes more than one electron at once (negative U), and there the charge −2 lies 0.20 eV higher and −3 lies 0.00 eV higher.", "Counting from the valence-band top, the study from r²SCAN's energies, in the same gap, has (+2/+1) at 3.38 eV; (+1/0) at 4.35 eV; (0/−1) at 5.53 eV; (−1/−3) at 6.06 eV; (−3/−4) at 6.17 eV.", "At a charge of +2, it has 4 O at 1.74 Å, where Si had 4 O at 1.62 Å. At a charge of +1, with one unpaired electron and 71% of the atoms' spin on one W, it has 4 O at 1.80 Å, where Si had 4 O at 1.62 Å. At a charge of 0, with two unpaired electrons and 71% of the atoms' spin on one W, it has 4 O at 1.83 to 1.87 Å, where Si had 4 O at 1.62 Å. At a charge of −1, with three unpaired electrons and 72% of the atoms' spin on one W, it has 4 O at 1.91 Å, where Si had 4 O at 1.62 Å. At a charge of −4, it has 4 O at 1.88 to 2.10 Å, where Si had 4 O at 1.62 Å, and lies 0.5 Å off the site, and one O atom has moved 1.5 Å off its site.", "The defect's own relaxation in HSE06 gained 0.02 eV at +2, 0.02 eV at +1, 0.01 eV at 0, 0.01 eV at −1, 0.04 eV at −2, 0.02 eV at −3 and 0.02 eV at −4.", "At a charge of +2 the defect can capture an electron from the conduction-band bottom, which frees 3.82 eV. The atoms then move, by 2.4 amu^½ Å in mass-weighted distance, and give 1.36 eV to phonons, so the emission peaks at 2.46 eV. Of that relaxation, 0.35 eV is the correction for the cell's size, mostly for the ions' polarisation beyond it. The motion and its forces are only those within the cell. By the forces that set off that motion, the phonons' mean energy is 89 meV, and so the Huang–Rhys factor is 15. That makes the band 0.82 eV wide at half its height in the cold, and 0.85 eV at 300 K. The two states' parabolas cross 1.1 eV up, which is the classical barrier to capture without light. Any error in HSE06's gap passes into these energies. Stiff modes rule the phonons' mean energy, so the Huang–Rhys factor is a lower bound. This isn't the light of a transition within W's own d or f shells, which wasn't calculated. This hybrid's light, as it's calculated here, wasn't checked against measurement.", "Where W has a partly filled d or f shell, its levels are less sure, since its starting structures and spins come from semilocal functionals, and a hybrid too can misplace such a shell. The search stops at a charge of −4, though the defect may have room for more electrons. So a level may be missing where the Fermi level is high.", "HSE06 often makes so wide a gap too narrow, by a few tenths of an eV or, in the widest, by over 2 eV, so levels may lie further from one edge or both than is given, and one just inside the true gap may be missed."], "on DD-RSH-CAM": ["Our DFT code then relaxed the perfect cell and nine of the defect's structures in DD-RSH-CAM, on the same lattice. The perfect cell's atoms moved by up to 0.01 Å, which gained 0.30 eV, and the defect's structures were given the same moves beforehand. The valence-band top and the gap of 8.89 eV are DD-RSH-CAM's by our DFT code for the crystal's own cell, whose atoms were relaxed likewise, but on a k-mesh and with its symmetry kept. That narrowed the gap by 0.03 eV. DD-RSH-CAM's share of exact exchange falls from 100% at short range to 27% at long range, which is the inverse of the crystal's electronic permittivity, and is half way between at 0.3 Å. Where a band edge is made of d levels whose shell isn't full, DD-RSH-CAM's gap can be far too wide: by 1 to 3 eV in the monoxides from MnO to NiO (Liu et al., 2020, J. Phys.: Condens. Matter 32, 015502). In our tests it is 0.7 eV too wide in TiO₂, whose shell is empty, and in LiCoO₂, whose cobalt has no moment, it is 6.5 eV where HSE06 gives 4.2.", "At each structure's end our DFT code searched for a lower electronic state, with the net spin free. The atoms were held in that search, so it can miss a state that is lower only once they have moved. For the states that count it found none more than 0.03 eV lower.", "At a charge of −2 the defect was also relaxed from the structure and spin that it has in HSE06, which gave no clearly lower state that it holds tightly.", "With r²SCAN, VASP also relaxed the states that are stable or nearly so in a larger supercell, of 252 atoms whose images lie 14.5 Å apart, and corrected them likewise. That changed their energies by −0.11 eV at +2, −0.06 eV at +1, −0.05 eV at 0, −0.06 eV at −1, −0.02 eV at −2, +0.07 eV at −3 and +0.16 eV at −4. DD-RSH-CAM wasn't run in that cell, and its energies at those charges are given the same changes. Any other charge takes the change of the nearest one that was repeated.", "As the Fermi level rises through the gap, the defect's charge goes from +2 to +1, then 0, then −1, then −4. (+2/+1) lies 4.29 eV above the valence-band top and 4.60 eV below the conduction-band bottom. (+1/0) lies 5.23 eV above the valence-band top and 3.66 eV below the conduction-band bottom. (0/−1) lies 6.51 eV above the valence-band top and 2.39 eV below the conduction-band bottom. (−1/−4) lies 7.49 eV above the valence-band top and 1.40 eV below the conduction-band bottom. It takes more than one electron at once (negative U), and there the charge −2 lies 0.21 eV higher and −3 lies 0.12 eV higher.", "Counting from the valence-band top, the study from r²SCAN's energies, in HSE06's gap of 7.2 eV, has (+2/+1) at 3.38 eV; (+1/0) at 4.35 eV; (0/−1) at 5.53 eV; (−1/−3) at 6.06 eV; (−3/−4) at 6.17 eV. That puts (+2/+1) 3.86 eV, (+1/0) 2.90 eV, (0/−1) 1.71 eV, (−1/−3) 1.19 eV and (−3/−4) 1.08 eV below HSE06's conduction-band bottom.", "At a charge of +2, it has 4 O at 1.73 Å, where Si had 4 O at 1.61 Å. At a charge of +1, with one unpaired electron and 73% of the atoms' spin on one W, it has 4 O at 1.79 Å, where Si had 4 O at 1.61 Å. At a charge of 0, with two unpaired electrons and 73% of the atoms' spin on one W, it has 4 O at 1.83 to 1.87 Å, where Si had 4 O at 1.61 Å. At a charge of −1, with three unpaired electrons and 75% of the atoms' spin on one W, it has 4 O at 1.92 Å, where Si had 4 O at 1.61 Å. At a charge of −4, it has 4 O at 1.87 to 2.11 Å, where Si had 4 O at 1.61 Å, and lies 0.4 Å off the site, and one O atom has moved 1.4 Å off its site.", "The defect's own relaxation in DD-RSH-CAM gained 0.03 eV at +2, 0.02 eV at +1, 0.01 eV at 0, 0.01 eV at −1, 0.16 eV at −2, 0.06 eV at −3 and 0.06 eV at −4.", "At a charge of +2 the defect can capture an electron from the conduction-band bottom, which frees 4.60 eV. The atoms then move, by 2.3 amu^½ Å in mass-weighted distance, and give 1.44 eV to phonons, so the emission peaks at 3.16 eV. Of that relaxation, 0.35 eV is the correction for the cell's size, mostly for the ions' polarisation beyond it. The motion and its forces are only those within the cell. By the forces that set off that motion, the phonons' mean energy is 96 meV, and so the Huang–Rhys factor is 15. That makes the band 0.88 eV wide at half its height in the cold, and 0.90 eV at 300 K. The two states' parabolas cross 1.7 eV up, which is the classical barrier to capture without light. Any error in DD-RSH-CAM's gap passes into these energies. Stiff modes rule the phonons' mean energy, so the Huang–Rhys factor is a lower bound. This isn't the light of a transition within W's own d or f shells, which wasn't calculated. This hybrid's light, as it's calculated here, wasn't checked against measurement.", "Where W has a partly filled d or f shell, its levels are less sure, since its starting structures and spins come from semilocal functionals, and a hybrid too can misplace such a shell. The search stops at a charge of −4, though the defect may have room for more electrons. So a level may be missing where the Fermi level is high."]}, "run_times": ["HSE06 single point, with a search for lower states, in our DFT code, 2 runs (96 atoms): 658 to 2,102 s each on 8 vCPUs (AMD EPYC).", "HSE06 relaxation, with a search for lower states, in our DFT code, 10 runs (96 atoms): 410 to 2,669 s each on 8 vCPUs (AMD EPYC, Intel Xeon).", "HSE06 band edges of the host in our DFT code (12 atoms): 18 s on 16 vCPUs (AMD EPYC).", "HSE06 relaxation of the host's own cell in our DFT code (12 atoms): 39 s on 8 vCPUs (AMD EPYC).", "HSE06 band edges of the host in our DFT code (12 atoms): 88 s on 8 vCPUs (Intel Xeon).", "DD-RSH-CAM single point, with a search for lower states, in our DFT code, 2 runs (96 atoms): 839 to 3,674 s each on 8 vCPUs (AMD EPYC, Intel Xeon).", "DD-RSH-CAM relaxation, with a search for lower states, in our DFT code, 10 runs (96 atoms): 620 to 16,729 s each on 8 vCPUs (AMD EPYC, Intel Xeon).", "DD-RSH-CAM band edges of the host in our DFT code (12 atoms): 33 s on 16 vCPUs (AMD EPYC).", "DD-RSH-CAM relaxation of the host's own cell in our DFT code (12 atoms): 637 s on 8 vCPUs (Intel Xeon).", "DD-RSH-CAM band edges of the host in our DFT code (12 atoms): 148 s on 8 vCPUs (Intel Xeon).", "HSE06 single point of a reference in our DFT code, 2 runs (1 to 2 atoms): 11 to 19 s each on 8 vCPUs (AMD EPYC).", "r²SCAN single point, with a search for lower states, in our DFT code, 7 runs (96 atoms): 58 to 419 s each on 8 vCPUs (AMD EPYC, Intel Xeon).", "r²SCAN single point of a reference in our DFT code, 2 runs (1 to 2 atoms): 3 to 4 s each on 8 vCPUs (AMD EPYC).", "G₀W₀ of the host in our DFT code (12 atoms): 10 s on 16 vCPUs (AMD EPYC).", "G₀W₀ of a doped supercell in our DFT code, 2 runs (96 atoms): 84 to 222 s each on 16 vCPUs (AMD EPYC, Intel Xeon)."]}